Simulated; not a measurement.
{"formula": "Fe2Ge", "space_group": "P-62m", "property": "relaxed structure and formation energy", "method": {"name": "r²SCAN", "program": "dft", "known_error": "On magnetic metals in our tests, it missed measured formation enthalpies by 0.08 eV per atom and volumes by 2% on average. Its competing phases and elements may have used one too. Put on one zero, their energies agreed within 0.13 meV per atom in nine of ten, but about one magnetic run in fifty ended in another state."}, "notes": ["A learned potential took the relaxation's first steps, and DFT finished it. No distortion of lower symmetry was looked for, except any that an order of spins or orbitals brings, so the crystal may be unstable against one.", "The hull is built from a list of measured and predicted phases of these elements, in the same method. Most of those were relaxed by a learned potential and then loosely by DFT, which in a few left the potential's cell as it was.", "In our tests the cohesive energies of 22 transition metals missed by 0.4 eV per atom on average, and a compound carries its elements' errors in proportion.", "The states at the Fermi level are averaged over about 0.1 eV.", "A label such as Fe1 counts that element's sites, in the structure's order.", "The formation energy is relative to ferromagnetic bcc Fe and diamond Ge.", "r²SCAN puts the magnetic metals Cr, Fe and Co too low in energy beside many of their compounds, so one that has been made can seem unstable, most of all where that element is among its competing phases. In our tests, the formation energies of CoSb, Co₂P, Zr₂Co, HfCo₂, FeGe, FeSi and Cr₃Si lay about 0.1 to 0.2 eV per atom above measured ones, but those of Pt's alloys with Cr or Fe (CrPt₃, FePt, FePt₃ and Fe₃Pt) lay about as far below.", "r²SCAN can give a metal moments that are too large, or that the real one lacks, and can choose the wrong order."], "values": {"formation_energy_eV_per_atom": 0.04, "energy_above_hull_meV_per_atom": 107, "cohesive_energy_eV_per_atom": 4.36, "band_gap_eV": 0.0, "states_at_fermi_level_per_eV_per_atom": 0.4, "unenhanced_sommerfeld_coefficient_mJ_per_K2_per_mol_of_atoms": 0.94, "density_g_per_cm3": 8.17, "volume_Å3_per_atom": 12.5, "magnetic_order": "ferromagnetic", "kind_of_order_is_decided_in_this_method": true, "net_moment_μB_per_formula_unit": 4.45, "dimensions_of_bonding": 3, "is_polar": false, "nearest_neighbours_Å": {"Fe–Ge": 2.35}, "neighbours": {"Fe1": "5 Ge (4 at 2.53 and 1 at 2.54 Å) and 8 Fe (2 at 2.68, 4 at 2.73 and 2 at 3.05 Å)", "Fe2": "4 Ge (2 at 2.35 and 2 at 2.40 Å) and 6 Fe (2 at 2.68 and 4 at 2.73 Å)", "Ge1": "9 Fe (6 at 2.35 and 3 at 2.54 Å)", "Ge2": "9 Fe (3 at 2.40 and 6 at 2.53 Å)"}, "shortest_distances_of_other_pairs_Å": {"Ge–Ge": 3.05}, "lowest_mixture_of_other_formulas": [{"formula": "Fe3Ge", "space_group": "Pm-3m", "share_of_atoms": 0.889, "formation_energy_eV_per_atom": -0.075, "structure_is_from": "the Materials Project"}, {"formula": "Ge", "share_of_atoms": 0.111}], "energy_above_that_mixture_meV_per_atom": 107}, "structure": {"cell": {"a": 6.528, "c": 3.047}, "sites": [["Fe", "3f", 0.3892, 0, 0], ["Fe", "3g", 0.7268, 0, 0.5], ["Ge", "1a", 0, 0, 0], ["Ge", "2d", "1/3", "2/3", 0.5]], "relaxed_in": "r²SCAN", "before_relaxation": {"source": "a calculated one from the Open Quantum Materials Database", "space_group": "P-62m", "cell": {"a": 6.629, "c": 2.965}, "sites": [["Fe", "3f", 0.3828, 0, 0], ["Fe", "3g", 0.7189, 0, 0.5], ["Ge", "1a", 0, 0, 0], ["Ge", "2d", "1/3", "2/3", 0.5]]}}, "notes_on_the_results": {"notes": ["Another structure of this formula, one built by analogy with a form of Ni₂Ge, in space group Pnma, lies 25 meV per atom below the crystal. That structure has a formation energy of 0.015 eV per atom and 12.8 Å³ per atom, and is listed with 12 atoms in its primitive cell. On its own mesh of k-points, that structure's gap is zero in r²SCAN.", "Another structure of this formula, one from the Materials Project in space group Cmcm, lies 21 meV per atom above the crystal.", "The relaxed crystal is itself among the listed phases, one from OQMD."]}, "run_times": {"relaxation_and_ground_state": ["The learned potential PET-OMat, first guess at the structure, which DFT may not use (9 atoms): 12 s on 4 vCPUs (AMD EPYC).", "r²SCAN single point, 11 runs (9 atoms): from 9 s (432 k-points, light settings) to 51 s (1,024 k-points, spin-polarised) on 4 vCPUs (AMD EPYC), summing to 4.6 min.", "r²SCAN single point, 6 runs (spin-polarised): from 9 s (18 atoms, 150 k-points, light settings) to 24 s (9 atoms, 792 k-points) on 16 vCPUs (AMD EPYC), summing to 1.8 min.", "r²SCAN relaxation, 5 runs (spin-polarised): from 14 s (9 atoms, 324 k-points, 2 steps) to 60 s (18 atoms, 180 k-points, 11 steps) on 16 vCPUs (AMD EPYC), summing to 3.2 min.", "r²SCAN single point, 2 runs (9 atoms, spin-polarised, light settings): 63 s (432 k-points) and 77 s (275 k-points) on 4 vCPUs (AMD EPYC).", "r²SCAN single point with band energies (9 atoms, 1,024 k-points, bands at 176 k-points, spin-polarised): 30 s on 16 vCPUs (AMD EPYC).", "Together these used 1.9 vCPU-hours."]}}